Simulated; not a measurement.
{"title": "On bare amorphous Al₂O₃, one Al atom takes 2 OCH₃", "sort": "removal by an acid", "process": "A model of a step in thermal atomic layer etching. Materials and reagents are varied systematically, so this pair needn't be a known or workable etch.", "surface": "bare amorphous Al₂O₃. The reacting atom is one of the top Al atoms, chosen for its low coordination. It starts with 3 O as neighbours.", "notation": "Each energy is that of its equation's right side less the left, so it's negative where energy is released. What isn't in square brackets is a gas.", "series": [{"series": "On oxides, a metal atom takes 2 OCH₃", "what_changes": "the surface", "here": "bare amorphous Al₂O₃"}, {"series": "On bare amorphous Al₂O₃, one Al atom takes 2 of an anionic ligand", "what_changes": "the ligand", "here": "OCH₃"}, {"series": "On bare amorphous Al₂O₃, one Al atom takes one OCH₃ after another", "what_changes": "their number", "here": 2}], "method": {"slab": "The slab was cut from a glass that the learned potential PET-MAD-S 1.6 quenched from the melt, and that r²SCAN+rVV10 relaxed to zero stress. Its lower part is held, and carries three split water molecules. That potential placed the water, and annealed the slab, and r²SCAN+rVV10 then chose among several forms. For this record DFT relaxed all but the 52 held atoms of the slab's 99 (Al₃₆H₆O₅₇), in a periodic cell of 10.36 by 10.70 Å at 90° (1.11 nm²) that is 30 Å high.", "dft": "Plane-wave PAW DFT in our DFT code, with a cutoff of 570 eV (around which the plane waves fade out), the Γ point alone, Gaussian smearing of 0.02 eV and a dipole correction. Each gas is one molecule in a box, at the same cutoff. Structures were converged on r²SCAN+rVV10's own forces, to 0.03 eV/Å unless a doubt says otherwise, by our optimiser, in which a learned potential only chooses the next point. Each energy is then a single point with a search for lower electronic states, magnetic ones included. The values in HSE06-D3(BJ), rev-vdW-DF2, RPBE and ωB97M-V are such single points on r²SCAN+rVV10's structures, and not those methods' own minima or saddles. RPBE has no dispersion term, so can put a state that dispersion binds, as it does a large adsorbed molecule, far too high.", "search": "Each changed surface was searched with the potential PET-MAD-S 1.6, learned from r²SCAN without spin, with D3(BJ) added, in 432 to 480 relaxations from random starts, short hot dynamics, ligands placed anew, hops of anions and hops of protons. Only forms in which every ligand is whole and bonded to the reacting atom, and no other metal atom has moved by over 1.6 Å, were counted. Those counts include a deeper search, from new starts and with more moves of anions, for the surface with 1 OCH₃ on its Al atom and 1 H on its O atoms and the surface with 2 OCH₃ on its Al atom and 2 H on its O atoms. Molecules' shapes and spins were searched with the learned potential OrbMol-v2. DFT relaxed the lowest one or few of each, and its own lowest is given. A lower form may exist."}, "known_errors": ["This sort missed our check against whether acetylacetone etches oxide powders continuously, a little or not at all, which tests only an order. Over 9 cases, the energy of an atom's whole removal from one flat face in r²SCAN+rVV10 put 7 of 20 like pairs (35%) in the measured order, where the mark was 75% and chance gives 50%. So these energies alone don't tell which oxides an acid etches. No other acid was tested. Split afterwards, 4 of 6 pairs of one valence were right, but only 3 of the other 14. The likely reason is that these energies lack the entropy of the gas that is used up, and so favour a metal that takes more ligands.", "A search with twice the effort and another seed led DFT to a form of one of the changed surfaces over 0.1 eV lower in 11 of 46 repeated cases (by up to 1.33 eV). Those repeats were made without any deeper search. On halides, slabs with 1.5 to 2.1 times the atoms changed 12 cases' energies by 0.076 eV on average (2.1% of their mean size), and by at most 0.22. VASP, on the same structures and where it found the same total moments, changed 26 cases' energies by 0.035 eV on average (1.3% of their mean size), and by at most 0.18. A finer k-mesh changed 24 cases' energies by 0.007 eV on average (0.2% of their mean size), and by at most 0.08.", "With two or more ligands on the atom, one search alone can miss a far lower form. ", "Molecules and crystals passed our check of the changes between like cases, against measured or tabulated enthalpies, which include the vibrations that these energies lack. r²SCAN+rVV10's mean errors, with their shares of the enthalpies' mean size, were 0.17 eV (5%) for 19 sublimations of halides, 0.10 eV (9%) for 13 gaseous dimers and adducts, 0.31 eV (33%) for 9 gas reactions that each exchange two to four F for Cl (half of it from InF₃ alone) and 0.33 eV (35%) for 4 reactions that form gaseous acetylacetonates. In the first two groups its values mostly lie above the enthalpies. On r²SCAN+rVV10's structures the four shares were 4, 8, 50 and 52% in HSE06-D3(BJ); 11, 10, 39 and 46% in rev-vdW-DF2; 43, 42, 41 and 53% in RPBE; 4, 5, 35 and 24% in ωB97M-V.", "Energies are electronic ones, extrapolated to no smearing, with no zero-point, thermal or entropy terms and no spin–orbit coupling. They hold for this slab and coverage, and the slab's size wasn't varied for this case.", "These are differences between minima. No barrier was calculated, nor any decomposition of the ligands, and each gas is the one written molecule, though some would condense or form larger ones."], "doubts": ["This is one patch of 1.1 nm² of one glass, whose sites differ from each other and from other patches'."], "values": [{"quantity": "energy to take up the last ligand from its acid", "definition": "[the surface with 1 OCH₃ on its Al atom and 1 H on its O atoms] + CH₃OH → [the surface with 2 OCH₃ on its Al atom and 2 H on its O atoms]", "eV": {"r²SCAN+rVV10": -2.03, "HSE06-D3(BJ)": -1.89, "rev-vdW-DF2": -1.97, "ωB97M-V": -2.03}}], "notes": ["With 2 OCH₃, 1 of the surface's own O has changed site. That state's energy includes this, on which the methods can differ much."], "states": {"about": "All of these are r²SCAN+rVV10's, unless a key names another method. An atom's number is its place in the cell, and a bonded neighbour is any atom within about 1.3 times the sum of the covalent radii. A slab's gap and edges are those of the whole thin slab at its k-points, surface states and underside included, so they aren't the material's own. The dipole is the whole cell's, and is positive where its positive end is on top. Numbers differ from state to state. Positions are those of the reacting atom, its ligands and their bonded neighbours, or of the atoms around a vacancy, with the vacuum along +z.", "each": [{"state": "the starting surface", "formula": "Al₃₆H₆O₅₇", "bonded_neighbours_Å": {"Al88": "O71 1.67, O82 1.67, O61 1.76"}, "bonds_that_tie_it_to_the_surface_Å": {"Al88": [1.67, 1.67, 1.76]}, "bader_charges_e": {"Al88": 2.54}, "gap_eV": {"r²SCAN+rVV10": 4.33, "HSE06-D3(BJ)": 5.39}, "band_edges_from_the_vacuum_eV": {"r²SCAN+rVV10": {"highest_filled": -7.2, "lowest_empty": -2.87}, "HSE06-D3(BJ)": {"highest_filled": -8.03, "lowest_empty": -2.64}}, "dipole_e_Å": -0.65}, {"state": "the surface with 1 OCH₃ on its Al atom and 1 H on its O atoms", "formula": "Al₃₆CH₁₀O₅₈", "other_starts_relaxed_by_dft_lie_higher_by_eV": [0.06, 0.56, 0.56, 0.97, 1.01], "bonded_neighbours_Å": {"Al88": "O82 1.70, O61 1.74, O101 1.81, O50 1.95, O56 2.35", "H100": "O71 0.96"}, "bonds_that_tie_it_to_the_surface_Å": {"Al88": [1.7, 1.74, 1.95, 2.35]}, "ligands'_bonds_to_metal_atoms_Å": ["OCH₃: O101–Al88 1.81, O101–Al89 1.91"], "rise_from_its_starting_place_Å": -0.9, "bader_charges_e": {"Al88": 2.58, "O101": -1.46, "sum over the ligands": -0.86}, "gap_eV": {"r²SCAN+rVV10": 4.44, "HSE06-D3(BJ)": 5.47}, "dipole_e_Å": -0.38}, {"state": "the surface with 2 OCH₃ on its Al atom and 2 H on its O atoms", "formula": "Al₃₆C₂H₁₄O₅₉", "other_starts_relaxed_by_dft_lie_higher_by_eV": [0.56, 0.65, 0.68, 0.77], "bonded_neighbours_Å": {"Al88": "O82 1.82, O101 1.88, O50 1.91, O107 1.93, O70 1.96, O56 2.06", "H100": "O71 0.96", "H106": "O61 0.96"}, "bonds_that_tie_it_to_the_surface_Å": {"Al88": [1.82, 1.91, 1.96, 2.06]}, "ligands'_bonds_to_metal_atoms_Å": ["OCH₃: O101–Al88 1.88, O101–Al89 1.90", "OCH₃: O107–Al73 1.85, O107–Al88 1.93"], "rise_from_its_starting_place_Å": -1.07, "bader_charges_e": {"Al88": 2.6, "O101": -1.44, "O107": -1.45, "sum over the ligands": -1.74}, "gap_eV": {"r²SCAN+rVV10": 4.5, "HSE06-D3(BJ)": 5.54}, "band_edges_from_the_vacuum_eV": {"r²SCAN+rVV10": {"highest_filled": -6.57, "lowest_empty": -2.07}, "HSE06-D3(BJ)": {"highest_filled": -7.38, "lowest_empty": -1.84}}, "dipole_e_Å": -0.2}, {"state": "CH₃OH", "formula": "CH₄O", "bonded_neighbours_Å": {"H1": "O2 0.96"}, "bader_charges_e": {"H1": 0.56, "O2": -1.11}}]}, "run_times": ["r²SCAN+rVV10 relaxation in our DFT code, with the learned potential PET-MAD choosing the steps, 12 runs (99 to 111 atoms): 40 to 134 s each on 16 vCPUs (AMD EPYC, Intel Xeon).", "r²SCAN+rVV10 single point in our DFT code, with a search for lower electronic states, 12 runs (99 to 111 atoms): 35 to 200 s each on 16 vCPUs (AMD EPYC, Intel Xeon).", "search for low forms with the learned potential PET-MAD and D3(BJ), 6 runs (101 to 111 atoms): 1,131 to 3,011 s each on 16 vCPUs (AMD EPYC, Intel Xeon).", "search for low forms with the learned potential PET-MAD and D3(BJ), 2 runs (99 atoms): 2,168 to 2,262 s each on 32 vCPUs (AMD EPYC).", "rev-vdW-DF2 single point in our DFT code, with a search for lower electronic states, 3 runs (99 to 111 atoms): 41 to 82 s each on 16 vCPUs (AMD EPYC, Intel Xeon, Intel Xeon 6975P-C).", "RPBE single point in our DFT code, with a search for lower electronic states, 3 runs (99 to 111 atoms): 21 to 36 s each on 16 vCPUs (AMD EPYC).", "HSE06-D3(BJ) single point in our DFT code, with a search for lower electronic states (99 atoms): 18 s on one H200.", "ωB97M-V single point in our DFT code, with a search for lower electronic states (99 atoms): 24 s on one H200.", "HSE06-D3(BJ) single point in our DFT code, with a search for lower electronic states (105 atoms): 13 s on one H100.", "ωB97M-V single point in our DFT code, with a search for lower electronic states (105 atoms): 27 s on one H100.", "HSE06-D3(BJ) single point in our DFT code, with a search for lower electronic states (111 atoms): 212 s on 16 vCPUs (AMD EPYC).", "ωB97M-V single point in our DFT code, with a search for lower electronic states (111 atoms): 1,095 s on 16 vCPUs (Intel Xeon).", "search for a molecule's low forms with the learned potential OrbMol-v2 (6 atoms): 9 s on 8 vCPUs (Intel Xeon).", "r²SCAN+rVV10 relaxation of a molecule in our DFT code, with the learned potential OrbMol-v2 choosing the steps (6 atoms): 14 s on 16 vCPUs (AMD EPYC).", "r²SCAN+rVV10 single point of a molecule in our DFT code, with a search for lower electronic states (6 atoms): 38 s on 8 vCPUs (AMD EPYC).", "rev-vdW-DF2 single point of a molecule in our DFT code, with a search for lower electronic states (6 atoms): 20 s on 8 vCPUs (AMD EPYC).", "RPBE single point of a molecule in our DFT code, with a search for lower electronic states (6 atoms): 15 s on 8 vCPUs (AMD EPYC).", "HSE06-D3(BJ) single point of a molecule in our DFT code, with a search for lower electronic states (6 atoms): 24 s on 8 vCPUs (AMD EPYC).", "ωB97M-V single point of a molecule in our DFT code, with a search for lower electronic states (6 atoms): 80 s on 8 vCPUs (AMD EPYC)."]}